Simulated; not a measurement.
{"formula": "Co3Fe(PO4)4", "space_group": "Pm", "property": "refractive index and optical absorption", "method": {"name": "r²SCAN+U by independent particles, moved to HSE06's gap, without excitons, local fields, phonons or spin–orbit coupling", "program": "dft", "known_error": "We have no test on magnets, and in our tests on 54 other crystals with direct gaps over 1.2 eV, it missed the refractive index measured below the gap by 3% on average."}, "notes": ["In a magnet one shift for all transitions is crude, and those within an ion's own shell, which colour many such crystals, are missing.", "The onsets share the error of HSE06's gap. In our tests on 44 magnetic insulators of 3d metals, HSE06 missed the measured gap, mostly an edge of absorption, by 0.7 eV on average, and was usually too wide.", "Coordinates of k are in the reciprocal axes of the conventional cell.", "The remaining notes are on the crystal's structure and ground state.", "In our tests on oxides, the gap in r²SCAN with a U missed measured ones by 0.5 eV on average, and was about as often too wide as too narrow.", "r²SCAN+U can choose the wrong magnetic order, or give one to a crystal that really has none."], "caution": "The crystal's structure or ground state is in some doubt; see the notes after the results.", "structure": {"cell": {"a": 4.801, "b": 5.819, "c": 9.661, "beta": 90.58}, "sites": [["Co", "1a", 0, 0, 0], ["Co", "1a", 0.403, 0, 0.503], ["Co", "1b", 0.4965, 0.5, 0.9616], ["Fe", "1b", 0.8954, 0.5, 0.4597], ["P", "1a", 0.5581, 0, 0.8251], ["P", "1a", 0.8469, 0, 0.3236], ["P", "1b", 0.0639, 0.5, 0.1368], ["P", "1b", 0.3376, 0.5, 0.6406], ["O", "1a", 0.1598, 0, 0.353], ["O", "1a", 0.2457, 0, 0.8523], ["O", "1a", 0.5996, 0, 0.668], ["O", "1a", 0.8007, 0, 0.1673], ["O", "1b", 0.1105, 0.5, 0.2921], ["O", "1b", 0.2898, 0.5, 0.7969], ["O", "1b", 0.6467, 0.5, 0.6132], ["O", "1b", 0.7503, 0.5, 0.1073], ["O", "2c", 0.2129, 0.2933, 0.0666], ["O", "2c", 0.1849, 0.2945, 0.5693], ["O", "2c", 0.7108, 0.2063, 0.8935], ["O", "2c", 0.6979, 0.2059, 0.3947]], "relaxed_in": "r²SCAN+U (U = 2.3 eV on Co and 2.5 eV on Fe)", "starting_structure": "a calculated one from the Materials Project"}, "values": {"refractive_index_at_long_wavelengths": 1.97, "electronic_permittivity": 3.87, "refractive_index_at_589_nm": 2.1, "refractive_index_at_589_nm_by_polarisation": {"along b": 1.9, "at 22° from a": 2.1, "at 23° from c": 2.29}, "birefringence_at_long_wavelengths": 0.27, "birefringence_at_589_nm": 0.389, "abbe_number": 7.1, "onset_of_direct_absorption_at_1_per_μm_eV": 2.87, "onset_above_band_gap_eV": 0.04, "onset_of_direct_absorption_at_10_per_μm_eV": 3.1, "direct_absorption_at_589_nm_per_μm": 0, "efficiency_of_an_ideal_solar_cell_0.5_μm_thick_by_direct_absorption_percent": 6.0}, "ground_state": {"method": "r²SCAN+U", "program": "dft", "energy_above_hull_meV_per_atom": 44, "magnetic_order": "ferrimagnetic", "kind_of_order_is_decided_in_this_method": false}, "notes_on_the_results": {"notes": ["Every transition is moved up by 1.29 eV, which makes the least direct gap 2.85 eV, as in HSE06. That is also its band gap, to within 0.02 eV.", "The transition across r²SCAN+U's least direct gap, at the zone-boundary point k = (0.5, 0, 0), is weak: its Kane energy 2|p|²/m is 0.01 eV, as a mean over polarisations. No transition at that point up to 3.0 eV higher has a mean Kane energy of 1 eV.", "Some polarisation reaches 1 per μm at 2.85 eV, and at 2.94 eV all of them do, a spread of 0.09 eV. The first polarisation lies at 37° from a and the last at 39° from c, 88° apart.", "Up to 10 eV, the mean ε₂, smoothed by 0.1 eV, has peaks of 4.3 at 3.3 eV and 2.5 at 4.8 eV.", "Sunlight (AM1.5G) offers 2.9 mA/cm² above the band gap of 2.83 eV, of which a film 500 nm thick on a mirror, with no reflection at its front, absorbs 2.6. With only the radiative loss of a perfect absorber with that gap, a film's efficiency would be 6.0%.", "The remaining notes are on the crystal's structure and ground state.", "The magnetic order is undecided, since the lowest states are too close to rank with confidence."]}, "run_times": {"this_property": ["HSE06 single point with band energies (24 atoms, 30 k-points, bands at 9 k-points, spin-polarised): 2.4 min on 16 vCPUs (Intel Xeon).", "r²SCAN+U single point with independent-particle optics (24 atoms, 168 k-points, 84-point k-mesh for the optics, 175 bands, k·p interpolation between the k-points, spin-polarised): 2.1 min on 16 vCPUs (AMD EPYC).", "r²SCAN+U single point with independent-particle optics (24 atoms, 168 k-points, 1 k-point for the optics, 53 empty bands, spin-polarised): 2.1 min on 16 vCPUs (AMD EPYC).", "Together these used 1.8 vCPU-hours."]}}